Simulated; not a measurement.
{"what": "The passage of one Pd atom through monolayer 1T-PtSe₂ with one Pt vacancy.", "series": ["Metals through monolayer 1T-PtSe₂ with one Pt vacancy (the metal changes)", "Pd through openings in monolayer 1T-PtSe₂ (the opening changes)", "Pd through sheets with one metal vacancy (the sheet changes)"], "method": "Plane-wave PAW DFT in our DFT code, with a smooth cutoff about 570 eV, Gaussian smearing of 0.01 eV, a dipole correction and a search for lower electronic states at each minimum and top. Structures, and every value that names no other method, are from r²SCAN+rVV10 on Γ alone, at its own lattice constant. The values of HSE06+rVV10, rev-vdW-DF2, RPBE are single points at those structures, and not their own minima or saddles. HSE06's rVV10 has our DFT code's own fitted damping. RPBE has no dispersion. Each value under energies includes the change that r²SCAN+rVV10 gave on a Γ-centred 3×3 k-mesh. The periodic cell is neutral, with one guest, and the sheet free-standing, with no substrate, metal film or field. Energies are static, with no zero-point or thermal terms, and with collinear spin and no spin–orbit coupling.", "search": "The learned potential PET-MAD-S 1.6 proposed the structures: it dropped the atom on up to ten spots of each face (or of one, where they're alike) and put it at 16 random places in the sheet, all within 2.7 Å of the defect's middle, and relaxed 8 ways through, of which 2 had their minima relaxed in DFT. The minima and tops given here were then relaxed in r²SCAN+rVV10, with every atom free and the cell fixed, the tops by a climbing elastic band. The atom was also dropped into the widest channel in r²SCAN+rVV10 itself. The path is the lowest over all those hops, which may be joined through copies by symmetry. Hops that looked far lower than the highest weren't climbed. No path was tried on which the atom stays behind in place of one of the sheet's, so a lower route may exist. In the empty opening one Se has moved into the Pt site. If no minimum had that Se back and the guest on that site, one was started so.", "lab_check": "The barriers are unchecked, as we found no measured one for a metal's passage through a known opening. Against related measurements, mostly on supported sheets or bulk crystals, r²SCAN+rVV10 missed two of our marks. Taking a top under the free atom's energy plus 0.3 eV as passable, it gave 4 of 5 reported outcomes (3 of them inferred with DFT's help), but not the only one that was blocked, Au at bilayer silica. For K on graphene it gave a binding 46% (0.46 eV) stronger, and a height just over 7% lower, than those on graphite, against marks of 25% and 7%. It met our marks on 6 bond lengths in graphene's holes (1.2% off on average; 4 are EXAFS fits of N-doped carbon powders) and on adatoms' sites and magnetism (5 of 6 right, but not Co's site).", "known_errors": "The search can miss a lower path or minimum. A second one, with other random starts and twice the effort, moved 5 of 58 random cases' barriers by over 0.1 eV: one down by 0.4 eV (53%), and four up by 8 to 14%. Another learned potential led DFT to a barrier over 0.1 eV lower in 2 of 27 (by 4 to 5%), and to such a deeper minimum in 1 of 28 (by 7% of its binding). Cells about twice as large moved 10 barriers by 0.05 eV on average (1.5% of their mean, but 45% of the smallest), and their binding energies by up to 7%, though the cases that depend most on the k-mesh weren't among them. In 4 cases VASP, on the same structures, differed by up to 0.02 eV in the barrier (at most 8%) and up to 0.13 eV in the binding energy (29% of that one).", "definitions": "A minimum counts if the guest has pulled none of the sheet's atoms from its place and lies within 3.5 Å of the defect's axis, or else only where no other was found. A landing is the lowest such one that an atom dropped from that side relaxed into, which can lie within the sheet, or at which the proposed paths stopped at over 1.8 Å from the middle on that side, if the way from there has the same top. A barrier is the path's top over that landing, so it leaves out the energy to get away again afterwards. The binding energy is the free atom's and the empty sheet's, less that of the deepest minimum that counts, which needn't lie on the path. A height is over the sheet's middle plane, as that lies about the atom. The solid metal is fcc Pd. Here the atoms also count as in their places if all are within 1 Å of their sites in the perfect lattice, though moves and changed bonds count from the rebuilt empty opening.", "doubts": ["Some of these results are doubtful; see the notes after them."], "empty_sheet": {"cell": "Se32Pt15", "unstrained_lattice_constant_A": 3.684, "faces_are_alike": false, "widest_straight_channel_radius_to_the_nuclei_A": 1.81, "cell_moment_muB": {"r²SCAN+rVV10": 0.0, "HSE06+rVV10": 0.0, "rev-vdW-DF2": 0.0, "RPBE": 0.0}, "highest_filled_and_lowest_empty_level_from_the_upper_vacuum_eV": {"r²SCAN+rVV10": [-5.44, -4.6], "HSE06+rVV10": [-5.63, -4.49]}, "about": "This is the lowest form that was found from starts near the plain cut. One whose atoms have hopped to other sites could be lower.", "largest_move_as_the_opening_relaxed_A": 2.25, "rebuilt": "Its lowest form that was found, which is used here, has moved one Se from a height of -1.3 to -0.2 Å."}, "free_atom_moment_muB": {"r²SCAN+rVV10": 0.0, "HSE06+rVV10": 0.0, "rev-vdW-DF2": 0.0, "RPBE": 0.0}, "outcome": "A trap lies on the path, out of which the atom has to climb about 1.8 eV in r²SCAN+rVV10, more than the barrier from above. The highest hop stays outside the sheet, on one face, so the crossing itself is easier than the barrier.", "energies": {"barrier_from_above_eV": {"r²SCAN+rVV10": 0.22, "HSE06+rVV10": 0.19, "rev-vdW-DF2": 0.2, "RPBE": 0.2}, "barrier_from_below_eV": {"r²SCAN+rVV10": 2.01, "HSE06+rVV10": 1.94, "rev-vdW-DF2": 1.82, "RPBE": 1.57}, "binding_energy_eV": {"r²SCAN+rVV10": 7.5, "HSE06+rVV10": 6.98, "rev-vdW-DF2": 6.57, "RPBE": 5.56}, "top_over_the_free_atom_eV": {"r²SCAN+rVV10": -2.59, "HSE06+rVV10": -2.05, "rev-vdW-DF2": -2.31, "RPBE": -1.61}, "top_over_the_deepest_minimum_eV": {"r²SCAN+rVV10": 4.91, "HSE06+rVV10": 4.93, "rev-vdW-DF2": 4.26, "RPBE": 3.95}, "deepest_minimum_over_the_solid_metal_eV": {"r²SCAN+rVV10": -3.06}, "top_over_the_solid_metal_eV": {"r²SCAN+rVV10": 1.85}, "deepest_minimum_over_an_adatom_on_the_perfect_sheet_eV": {"r²SCAN+rVV10": -4.79, "HSE06+rVV10": -4.78, "rev-vdW-DF2": -4.14, "RPBE": -3.84}, "top_over_an_adatom_on_the_perfect_sheet_eV": {"r²SCAN+rVV10": 0.12, "HSE06+rVV10": 0.15, "rev-vdW-DF2": 0.12, "RPBE": 0.11}}, "agreement": {"barrier_from_above": "The 4 functionals span 0.03 eV (14% of r²SCAN+rVV10's value), and agree on the sign.", "binding_energy": "The 4 functionals span 1.94 eV (26% of r²SCAN+rVV10's value), and agree on the sign.", "top_over_the_free_atom": "The 4 functionals span 0.98 eV (38% of r²SCAN+rVV10's value), and agree on the sign."}, "landing_from_above": {"height_A": 2.87, "nearest_neighbours_A": {"Se": [2.42, 2.47, 2.73]}, "guest_hirshfeld_moment_muB": 0.0, "guest_bader_charge_e": 0.13, "largest_move_of_a_sheet_atom_A": 0.17, "cell_moment_muB": {"r²SCAN+rVV10": 0.0, "HSE06+rVV10": 0.0, "rev-vdW-DF2": 0.0, "RPBE": 0.0}, "highest_filled_and_lowest_empty_level_from_the_upper_vacuum_eV": {"r²SCAN+rVV10": [-5.21, -4.54], "HSE06+rVV10": [-5.43, -4.48]}}, "landing_from_below": {"height_A": -1.47, "nearest_neighbours_A": {"Se": [2.42], "Pt": [2.57, 2.57]}, "guest_hirshfeld_moment_muB": 0.0, "guest_bader_charge_e": 0.1, "largest_move_of_a_sheet_atom_A": 0.19, "cell_moment_muB": {"r²SCAN+rVV10": 0.0, "HSE06+rVV10": 0.0, "rev-vdW-DF2": 0.0, "RPBE": 0.0}, "highest_filled_and_lowest_empty_level_from_the_upper_vacuum_eV": {"r²SCAN+rVV10": [-5.54, -4.53], "HSE06+rVV10": [-5.78, -4.45]}}, "deepest_minimum": {"height_A": -0.0, "nearest_neighbours_A": {"Se": [2.51, 2.51, 2.51, 2.51, 2.51, 2.51]}, "guest_hirshfeld_moment_muB": 0.0, "guest_bader_charge_e": 0.33, "sheet_bonds_opened": ["Se–Se from 2.60 to 3.40 Å", "Se–Se from 2.61 to 5.01 Å", "Se–Se from 2.68 to 3.69 Å", "Se–Se from 2.68 to 3.69 Å", "Se–Se from 2.60 to 3.40 Å"], "sheet_bonds_made": ["Pt–Se from 3.55 to 2.50 Å", "Pt–Se from 3.55 to 2.51 Å"], "largest_move_of_a_sheet_atom_A": 2.25, "cell_moment_muB": {"r²SCAN+rVV10": 0.0, "HSE06+rVV10": 0.0, "rev-vdW-DF2": 0.0, "RPBE": 0.0}, "highest_filled_and_lowest_empty_level_from_the_upper_vacuum_eV": {"r²SCAN+rVV10": [-5.85, -4.54], "HSE06+rVV10": [-6.04, -4.39]}}, "top_of_the_path": {"height_A": 2.68, "nearest_neighbours_A": {"Se": [2.42, 2.42]}, "guest_hirshfeld_moment_muB": 0.0, "guest_bader_charge_e": 0.11, "largest_move_of_a_sheet_atom_A": 0.2, "cell_moment_muB": {"r²SCAN+rVV10": 0.0, "HSE06+rVV10": 0.0, "rev-vdW-DF2": 0.0, "RPBE": 0.0}, "highest_filled_and_lowest_empty_level_from_the_upper_vacuum_eV": {"r²SCAN+rVV10": [-5.28, -4.5], "HSE06+rVV10": [-5.47, -4.4]}, "energy_of_bending_the_sheet_alone_eV": 0.17}, "path": {"about": "From above to below, in r²SCAN+rVV10, without the finer mesh. Energies count from the landing from above, and the images' include the smearing's entropy.", "steps": [{"minimum_eV": 0.0, "height_A": 2.87, "nearest_neighbours_A": {"Se": [2.42, 2.47, 2.73]}}, {"hop": "climbed", "top_eV": 0.12, "images_height_A": [2.87, 2.96, 2.23, 1.84, 2.06, 2.68, 2.76], "images_eV": [0.0, 0.07, -0.55, -1.53, -0.55, 0.12, 0.1], "images_cell_moment_muB": [0, 0, 0, 0, 0, 0, 0], "its_dips_relaxed": [{"minimum_eV": -1.54, "height_A": 1.81, "nearest_neighbours_A": {"Se": [2.32, 2.47, 2.47, 2.5]}}]}, {"minimum_eV": 0.1, "height_A": 2.76, "nearest_neighbours_A": {"Se": [2.46, 2.46, 2.65]}}, {"hop": "climbed", "top_eV": 0.12, "images_height_A": [2.76, 2.68, 1.97, 1.98, 0.44, 0.55], "images_eV": [0.1, 0.12, -0.78, -1.6, -1.84, -1.04], "images_cell_moment_muB": [0, 0, 0, 0, 0, 0], "its_dips_relaxed": [{"minimum_eV": -1.85, "height_A": 0.52, "nearest_neighbours_A": {"Se": [2.41, 2.45, 2.45, 2.59]}}]}, {"minimum_eV": -1.04, "height_A": 0.55, "nearest_neighbours_A": {"Se": [2.27, 2.47, 2.47], "Pt": [2.63, 2.63]}}, {"hop": "climbed", "top_eV": -0.05, "images_height_A": [0.55, 0.64, 0.35, -0.44, -1.2, -1.47], "images_eV": [-1.04, -0.76, -0.43, -0.05, -1.29, -1.86], "images_cell_moment_muB": [0, 0, 0, 0, 0, 0]}, {"minimum_eV": -1.86, "height_A": -1.47, "nearest_neighbours_A": {"Se": [2.42], "Pt": [2.57, 2.57]}}], "crosses_this_far_from_the_axis_A": 1.9}, "structures": {"about": "Cartesian positions in Å, from r²SCAN+rVV10, of the guest and of 24 of the sheet's atoms about its way.", "cell": [[14.737, 0.0, 0.0], [-7.368, 12.763, 0.0], [0.0, 0.0, 17.0]], "empty": ["Se 1.89 -1.15 1.36", "Se 0.00 -0.21 -0.15", "Pt -1.84 3.14 -0.05", "Se 0.00 2.02 1.21", "Se -1.96 1.08 -1.46", "Pt 1.82 -3.24 0.06", "Se 3.75 -4.32 1.33", "Se 1.82 -5.30 -1.30", "Pt 3.67 -0.04 -0.03", "Se 5.50 -1.11 1.29", "Se 3.62 -2.17 -1.35", "Pt 1.84 3.14 -0.05", "Se 3.67 2.09 1.30", "Se 1.96 1.08 -1.46", "Se 0.00 4.22 -1.39", "Se -5.50 -1.11 1.29", "Se -3.75 -4.32 1.33", "Pt -3.67 -0.04 -0.03", "Se -1.89 -1.15 1.36", "Se -3.62 -2.17 -1.35", "Se -3.67 2.09 1.30", "Pt -1.82 -3.24 0.06", "Se 0.00 -4.28 1.34", "Se -1.82 -5.30 -1.30"], "landing_from_above": ["Pd 1.62 0.94 2.78", "Se 1.88 -1.07 1.37", "Se -0.03 -0.26 -0.31", "Pt -1.84 3.15 -0.02", "Se 0.06 2.01 1.26", "Se -1.92 1.11 -1.43", "Pt 1.83 -3.25 0.12", "Se 3.77 -4.33 1.35", "Se 1.81 -5.28 -1.28", "Pt 3.67 -0.04 -0.05", "Se 5.50 -1.10 1.29", "Se 3.60 -2.19 -1.33", "Pt 1.83 3.14 -0.06", "Se 3.62 2.05 1.32", "Se 1.95 1.09 -1.49", "Se -0.01 4.21 -1.37", "Se -5.49 -1.11 1.28", "Se -3.75 -4.32 1.33", "Pt -3.66 -0.04 -0.04", "Se -1.86 -1.14 1.31", "Se -3.61 -2.17 -1.36", "Se -3.68 2.09 1.31", "Pt -1.83 -3.25 0.06", "Se -0.02 -4.30 1.36", "Se -1.82 -5.31 -1.30"], "landing_from_below": ["Pd 0.00 -2.26 -1.45", "Se 1.94 -1.19 1.40", "Se 0.00 -0.23 -0.13", "Pt -1.84 3.15 -0.01", "Se 0.00 2.14 1.35", "Se -1.93 1.09 -1.42", "Pt 1.85 -3.25 0.04", "Se 3.74 -4.32 1.31", "Se 1.81 -5.32 -1.34", "Pt 3.67 -0.04 -0.02", "Se 5.51 -1.11 1.28", "Se 3.62 -2.16 -1.36", "Pt 1.84 3.15 -0.01", "Se 3.68 2.09 1.31", "Se 1.93 1.09 -1.42", "Se 0.00 4.21 -1.35", "Se -5.51 -1.11 1.28", "Se -3.74 -4.32 1.31", "Pt -3.67 -0.04 -0.02", "Se -1.94 -1.19 1.40", "Se -3.62 -2.16 -1.36", "Se -3.68 2.09 1.31", "Pt -1.85 -3.25 0.04", "Se 0.00 -4.30 1.33", "Se -1.81 -5.32 -1.34"], "deepest_minimum": ["Pd 0.00 0.00 0.00", "Se 1.84 -1.06 1.33", "Se 0.00 -2.13 -1.33", "Pt -1.84 3.19 0.00", "Se 0.00 2.13 1.33", "Se -1.84 1.06 -1.33", "Pt 1.84 -3.19 0.00", "Se 3.68 -4.25 1.33", "Se 1.84 -5.32 -1.33", "Pt 3.68 0.00 0.00", "Se 5.53 -1.06 1.33", "Se 3.69 -2.13 -1.33", "Pt 1.84 3.19 0.00", "Se 3.68 2.13 1.33", "Se 1.84 1.06 -1.33", "Se 0.00 4.25 -1.33", "Se -5.53 -1.06 1.33", "Se -3.68 -4.25 1.33", "Pt -3.68 0.00 0.00", "Se -1.84 -1.06 1.33", "Se -3.68 -2.13 -1.33", "Se -3.68 2.13 1.33", "Pt -1.84 -3.19 0.00", "Se 0.00 -4.25 1.33", "Se -1.84 -5.32 -1.33"], "top_of_the_path": ["Pd 0.00 -1.70 2.74", "Se 2.02 -1.25 1.49", "Se 0.00 -0.18 -0.06", "Pt -1.84 3.13 -0.04", "Se 0.00 2.01 1.26", "Se -1.92 1.04 -1.41", "Pt 1.86 -3.24 0.05", "Se 3.77 -4.33 1.33", "Se 1.81 -5.30 -1.31", "Pt 3.70 -0.03 -0.03", "Se 5.52 -1.10 1.27", "Se 3.63 -2.16 -1.35", "Pt 1.83 3.13 -0.04", "Se 3.70 2.10 1.29", "Se 1.91 1.04 -1.41", "Se 0.00 4.20 -1.38", "Se -5.52 -1.10 1.27", "Se -3.77 -4.33 1.33", "Pt -3.70 -0.03 -0.03", "Se -2.02 -1.25 1.48", "Se -3.63 -2.16 -1.35", "Se -3.70 2.10 1.29", "Pt -1.86 -3.24 0.05", "Se 0.00 -4.21 1.36", "Se -1.81 -5.30 -1.31"]}, "notes_on_the_results": {"doubts": ["The finer k-mesh moved r²SCAN+rVV10's binding energy from 7.04 to 7.50 eV, so it probably depends on the cell's size too.", "The finer k-mesh moved r²SCAN+rVV10's barrier from 0.12 to 0.22 eV, so it probably depends on the cell's size too."]}, "run_times": ["relaxation with r²SCAN+rVV10 in our DFT code (3 atoms): 9 s on 8 vCPUs (AMD EPYC).", "starting structures, relaxed by the learned potential PET-MAD-S 1.6 (47 atoms): 36 s on 4 vCPUs (AMD EPYC).", "r²SCAN+rVV10 relaxations in our DFT code, with searches for lower electronic states, 39 runs (47 to 48 atoms): 65 to 494 s each on 16 vCPUs (AMD EPYC, Intel Xeon).", "a search for resting places and paths, by the learned potential PET-MAD-S 1.6 (48 atoms): 611 s on 8 vCPUs (AMD EPYC).", "r²SCAN+rVV10 climbing elastic band in our DFT code, with a search for lower electronic states at its top, 3 runs (48 atoms): 478 to 591 s each on 16 vCPUs (AMD EPYC).", "single points in our DFT code, with searches for lower electronic states, by r²SCAN+rVV10, rev-vdW-DF2, RPBE, 6 runs (1 to 48 atoms): 215 to 1,109 s each on 16 vCPUs (AMD EPYC).", "HSE06+rVV10 single point in our DFT code, started from r²SCAN+rVV10's, with searches for lower electronic states, 5 runs (1 to 48 atoms): 27 to 82 s each on one H200.", "HSE06+rVV10 single point in our DFT code, started from r²SCAN+rVV10's, with searches for lower electronic states (48 atoms): 38 s on one H100.", "single points in our DFT code, with searches for lower electronic states, by r²SCAN+rVV10 (47 atoms): 142 s on 16 vCPUs (AMD EPYC).", "r²SCAN+rVV10 relaxation of the solid metal in our DFT code (1 atoms): 14 s on 8 vCPUs (AMD EPYC)."]}